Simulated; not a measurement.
{"formula": "CrSn3Br2Cl6", "space_group": "C2/m", "property": "relaxed structure and formation energy", "method": {"name": "r²SCAN+U+rVV10 (U = 1 eV on Cr)", "program": "dft", "known_error": "On oxides and halides with a U in our tests, it missed measured formation enthalpies by 0.03 eV per atom and volumes by 2% on average. Its competing phases and elements may have used any of our builds. Put on one zero, their energies agreed within 0.13 meV per atom in nine of ten, but about one magnetic run in fifty ended in another state."}, "notes": ["A learned potential took the relaxation's first steps, and DFT finished it. No distortion of lower symmetry was looked for, except any that an order of spins or orbitals brings, so the crystal may be unstable against one.", "The values with spin–orbit coupling rest on a further run, with no atom moved and the spins started along c. All the others leave it out.", "The hull is built from a list of measured and predicted phases of these elements, in the same method. Most of those were relaxed by a learned potential and then loosely by DFT, which in a few left the potential's cell as it was.", "The energies of the metals with a U, and of O₂, F₂ and Cl₂, each have a shift that is fitted to measured formation enthalpies.", "A label such as Sn1 counts that element's sites, in the structure's order.", "Our list of phases has no other structure of this formula, so none was compared.", "Its gap is called direct or indirect in the zone of the magnetic cell, which is twice as large as the crystal's primitive cell and folds its bands.", "In our tests on five chlorides and bromides, the gap in r²SCAN with a U was up to 1.5 eV too narrow.", "r²SCAN+U+rVV10 can choose the wrong magnetic order, or give one to a crystal that really has none."], "caution": "Some of these results are doubtful; see the notes after them.", "structure": {"cell": {"a": 14.078, "b": 7.973, "c": 6.206, "beta": 93.27}, "sites": [["Cr", "2a", 0, 0, 0], ["Sn", "2d", 0, 0.5, 0.5], ["Sn", "4e", 0.25, 0.25, 0], ["Br", "4i", 0.3136, 0, 0.6893], ["Cl", "4i", 0.1446, 0, 0.2245], ["Cl", "8j", 0.072, 0.2357, 0.769]], "relaxed_in": "r²SCAN+U+rVV10 (U = 1 eV on Cr)", "before_relaxation": {"source": "a calculated one from the Alexandria database", "space_group": "C2/m", "cell": {"a": 14.145, "b": 8.073, "c": 6.415, "beta": 94}, "sites": [["Cr", "2a", 0, 0, 0], ["Sn", "2d", 0, 0.5, 0.5], ["Sn", "4e", 0.25, 0.25, 0], ["Br", "4i", 0.3159, 0, 0.6995], ["Cl", "4i", 0.1473, 0, 0.2141], ["Cl", "8j", 0.0682, 0.2331, 0.7756]]}}, "values": {"formation_energy_eV_per_atom": -1.034, "energy_above_hull_meV_per_atom": 89, "band_gap_eV": 1.01, "gap_is_direct": false, "least_direct_gap_eV": 1.23, "density_g_per_cm3": 3.73, "volume_Å3_per_atom": 28.97, "magnetic_order": "antiferromagnetic", "kind_of_order_is_decided_in_this_method": true, "net_moment_μB_per_formula_unit": 0.0, "formation_energy_with_spin_orbit_eV_per_atom": -1.025, "band_gap_with_spin_orbit_eV": 1.0, "dimensions_of_bonding": 3, "is_polar": false, "nearest_neighbours_Å": {"Cr–Cl": 2.4, "Sn–Cl": 2.82, "Sn–Br": 2.94}, "neighbours": {"Cr": "6 Cl (2 at 2.40 and 4 at 2.60 Å) [CrCl₆ octahedron]", "Sn1": "4 Cl at 2.84 Å and 2 Br at 2.94 Å [SnCl₄Br₂ octahedron, angles 84 to 96°]", "Sn2": "4 Cl (2 at 2.82 and 2 at 2.89 Å) and 2 Br at 2.95 Å [SnCl₄Br₂ octahedron, angles 76 to 104°]", "Br": "3 Sn (1 at 2.94 and 2 at 2.95 Å)", "Cl1": "1 Cr at 2.40 Å and 2 Sn at 2.89 Å", "Cl2": "1 Cr at 2.60 Å and 2 Sn at 2.82 and 2.84 Å"}, "shortest_distances_of_other_pairs_Å": {"Sn–Sn": 3.99}, "lowest_mixture_of_other_formulas": [{"formula": "SnBrCl", "space_group": "Pnma", "share_of_atoms": 0.5, "formation_energy_eV_per_atom": -1.001, "structure_is_from": "OQMD"}, {"formula": "CrCl2", "space_group": "Pnnm", "share_of_atoms": 0.25, "formation_energy_eV_per_atom": -1.346, "structure_is_from": "the Materials Project"}, {"formula": "SnCl2", "space_group": "Pnma", "share_of_atoms": 0.25, "formation_energy_eV_per_atom": -1.144, "structure_is_from": "the Materials Project"}], "energy_above_that_mixture_meV_per_atom": 89}, "notes_on_the_results": {"notes": ["Through its 6 Cl, Cr shares edges with 4 Sn, and corners with 4 Sn. Through its 2 Br and 4 Cl, Sn1 shares corners with 4 Cr and 8 Sn (Sn–Cl/Br–Sn 123 to 125°). Through its 2 Br and 4 Cl, Sn2 shares edges with 2 Cr and 2 Sn, and corners with 4 Sn (Sn–Cl/Br–Sn 123 to 125°).", "The formation energy is relative to Cr's fitted energy, grey Sn, solid Br₂ and Cl₂'s fitted energy.", "Occupations of the d shells' natural orbitals, out of 1 for each spin, with U = 1 eV on Cr: Cr, majority 0.99 × 3, 0.97, 0.25 and minority 0.15, 0.09, 0.04 × 2, 0.03.", "The electrons with a U may settle in several states, and this is the lowest that a search found in this cell."]}, "run_times": {"relaxation_and_ground_state": ["The learned potential PET-OMat, first guess at the structure, which DFT may not use (12 atoms): 13 s on 4 vCPUs (AMD EPYC).", "r²SCAN+U+rVV10 single point, 2 runs (12 atoms, 30 k-points, spin-polarised): 8 to 10 s each on 4 vCPUs (AMD EPYC).", "r²SCAN+U+rVV10 single point, 14 runs (spin-polarised): from 5 s (12 atoms, 60 k-points, light settings) to 18 s (24 atoms, 64 k-points) on 16 vCPUs (AMD EPYC), summing to 1.8 min.", "r²SCAN+U+rVV10 search for the lowest filling of the orbitals (12 atoms, 9 k-points, spin-polarised, light settings): 13 s on 4 vCPUs (AMD EPYC).", "r²SCAN+U+rVV10 search for the lowest filling of the orbitals (24 atoms, 6 k-points, spin-polarised, light settings): 12 s on 16 vCPUs (AMD EPYC).", "r²SCAN+U+rVV10 relaxation (12 atoms, 50 k-points, spin-polarised, 6 steps): 13 s on 16 vCPUs (AMD EPYC).", "r²SCAN+U+rVV10 single point with band energies, 4 runs (24 atoms, spin-polarised): from 11 s (12 k-points, bands at 14 k-points) to 40 s (64 k-points, bands at 68 k-points) on 16 vCPUs (AMD EPYC), summing to 1.8 min.", "r²SCAN+U+rVV10+SOC single point with band energies (24 atoms, 12 k-points, bands at 14 k-points): 27 s on 16 vCPUs (AMD EPYC).", "Together these used 74 vCPU-minutes."]}}